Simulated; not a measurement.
{"formula": "Mg3ZrIn4", "space_group": "I4/mmm", "property": "Bader charges", "method": {"name": "r²SCAN, with Bader's analysis of the density", "program": "our DFT code", "known_error": "In our tests on over 100 crystals, our DFT code's and VASP's mean charges of an element differed by 0.01 e in the median, and by about 0.3 e at most, in perchlorates, where our DFT code's match a calculation with all the electrons."}, "notes": ["A Bader charge is not an oxidation state: in a salt it's usually smaller, and in an alloy it also counts how the atoms share the space.", "Our own script averages the atoms' charges, and gives any maximum of the density on a bond between two like atoms of a non-metal or metalloid to those atoms.", "Electrons between the atoms, as in an electride, count as an atom's unless the density has a maximum there."], "values": {"mean_charges_e": {"Mg": 1.47, "Zr": 0.78, "In": -1.29}, "mean_basin_volumes_Å3": {"Mg": 7.5, "Zr": 20.9, "In": 33.2}}, "structure": {"cell": {"a": 4.46, "c": 17.71}, "sites": [["Mg", "2a", 0, 0, 0], ["Mg", "4e", 0, 0, 0.2522], ["Zr", "2b", 0, 0, 0.5], ["In", "8g", 0, 0.5, 0.1243]], "relaxed_in": "r²SCAN", "starting_structure": "a calculated one from the Alexandria database"}, "ground_state": {"method": "r²SCAN", "program": "our DFT code", "energy_above_hull_meV_per_atom": 64, "magnetic_order": "none"}, "run_times": {"this_property": ["Our DFT code, r²SCAN single point with Bader charges (8 atoms, 512 k-points): 17 s on 4 vCPUs (AMD EPYC)."]}}